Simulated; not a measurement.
{"formula": "ZnGaAl2", "space_group": "P4/mmm", "property": "optical response and colour of a metal", "method": {"name": "r²SCAN", "program": "dft", "known_error": "In our tests on 21 metals, its reflectance near 633 nm missed the measured one by 4 percentage points in the median, but by 19 to 28 in copper, TiN and AuAl₂, and in an earlier test by 38 in VN."}, "notes": ["The spectrum is that of independent particles, without local fields or spin–orbit coupling. The free electrons' damping isn't calculated, but taken as 0.1 eV. The transitions between bands are smeared by 0.1 eV, and their lifetimes, which would smooth peaks and dips, are left out.", "A reflectance is a flat surface's at normal incidence, and the colour is that of its mirror reflection in daylight. They and ε are means over polarisations. The film is free-standing and has that mean ε, and the sunlight is AM1.5G. The sphere is far smaller than the wavelength, and a value for a range is a mean over photon energy. The dip is the lowest clear local minimum from 390 to 750 nm, and its place is only rough.", "The lowest plasmon is taken as the first energy at which ε₁ rises through zero with an ε₂ under 2, or under 5 if that zero is sharp. The strongest peak of energy loss can lie far higher. Over 8 eV ε₁ often grazes zero, so the plasmon can be many eV wide, and another zero could have counted. Its energy hasn't been tested against measurement."], "structure": {"cell": {"a": 2.856, "c": 7.772}, "sites": [["Zn", "1a", 0, 0, 0], ["Ga", "1b", 0, 0, 0.5], ["Al", "2h", 0.5, 0.5, 0.2412]], "relaxed_in": "r²SCAN", "starting_structure": "a calculated one from the Alexandria database"}, "values": {"unscreened_plasma_energy_of_free_electrons_eV": 11.83, "least_unscreened_plasma_energy_over_polarisations_eV": 11.44, "polarisation_of_plasmon_and_onset": "none, as they are those of the mean ε", "lowest_plasmon_eV": 14.73, "interband_onset_eV": null, "reflectance_percent": {"450 nm": 90, "550 nm": 89, "633 nm": 85, "650 nm": 83}, "permittivity_at_633_nm": {"ε1": -46, "ε2": 37}, "dip_in_reflectance": {"wavelength_nm": 690, "reflectance_percent": 81}, "interband_ε2": {"0.5 eV": 89, "0.75 eV": 47, "1 eV": 22, "1.25 eV": 23, "1.5 eV": 36, "2 eV": 35, "3 eV": 7.0, "5 eV": 1.1}, "plasmonic_quality_−ε1/ε2_at_633_nm": 1.2, "colour_CIELAB": {"L*": 95, "a*": -1, "b*": -1, "C*": 2}, "sunlight_absorbed_by_an_opaque_piece_percent": 10, "daylight_through_a_10_nm_film_percent": 7, "width_of_hyperbolic_range_eV": 0.0, "absorption_of_a_small_sphere_in_water_um2_per_um3": {"400 to 700 nm": 2.8, "700 to 1350 nm": 1.1}, "mean_interband_ε2_from_800_to_2500_nm": 37}, "ground_state": {"method": "r²SCAN", "program": "dft", "energy_above_hull_meV_per_atom": 71, "magnetic_order": "none"}, "notes_on_the_results": {"notes": ["The free electrons' plasma energy is 11.83 eV (12.0 across c and 11.4 along c). With the transitions between bands, the lowest plasmon lies at 14.73 eV, where the mean ε₁ rises through zero and ε₂, with the free electrons' part, is 0.24.", "Up to 8 eV, the mean ε₂ of the transitions between bands has a local peak of 36 at 1.9 eV. It is already over 1 at 0.3 eV, the lowest energy that is looked at, so no onset is given. A clear window, in which it stays under 1 just above the plasmon, is looked for only where the plasmon lies under 5 eV.", "At 633 nm, by axis, ε is −58 + 28i across c and −22 + 56i along c. Depending on the polarisation, it reflects 89% across c and 75% along c, a contrast of 14 points.", "Between 0.5 and 5 eV, a small sphere of it in water absorbs with its most prominent peak at 1.75 eV, where its cross-section for each volume is 3.1 μm² per μm³ and ε is −14 + 25i for the polarisation that absorbs most. By 5 eV that cross-section has risen further, to 21. The sphere's plasmon needs ε₁ near −3.5 and a small ε₂."]}, "run_times": {"this_property": ["r²SCAN single point with independent-particle optics (4 atoms, 968 k-points, 484-point k-mesh for the optics, 38 bands, k·p interpolation between the k-points): 51 s on 4 vCPUs (AMD EPYC)."]}}